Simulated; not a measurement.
{"film": "amorphous In–Ga–Zn oxide (In:Ga:Zn = 1:1:4)", "defect": "an oxygen vacancy", "method": "Plane-wave PAW DFT in VASP 6.6.1, with the potentials In_d, Ga_d_GW, Zn, O and H, at 450 eV, in a periodic amorphous cell of about 72 metal atoms, made self-consistent at the one k-point (¼, ¼, ¼). Each run begins with a rough one in PBEsol, which in a charged cell gives a BRMIX warning, as it starts from neutral atoms. Every run is a single point at a structure that r²SCAN relaxed in our DFT code, in a cell that a learned potential had quenched. A defect's structure is a minimum from a search about one site. It needn't be the lowest there, nor its charge the stable one. The cell has one defect for about 100 O, and a uniform background cancels any charge. Its O are matched to the perfect film's by the least movement, which also names any vacant site, and a distance from the defect is from the nearest of that site and its H. r²SCAN and LAK are meta-GGAs, and HSE06 is a screened hybrid. A hyperfine coupling, as ESR or ENDOR sees it, is between the cell's one unpaired electron and a nucleus, with the atoms at rest, scalar relativity and no spin–orbit coupling. It has an isotropic (Fermi contact) part and a dipolar one, and its principal values include both. The core's polarisation is included for O, and left out for the metals. The nuclear g-factors are 5.586 for ¹H, −0.758 for ¹⁷O, 1.231 for ¹¹⁵In, 1.344 for ⁶⁹Ga and 0.350 for ⁶⁷Zn, from PySCF's table. An atom's spin is that within its own sphere, so the atoms' spins add up to less than one, and H's small sphere holds only about 37% of a neutral H atom's. The spread is the share of the atoms over which the spin lies, by the participation ratio of their spins' sizes. The pattern's standard deviation is that in field of all the ESR lines together, resolved splittings included, from the couplings of all the cell's In, Ga and H, taken as those isotopes, over all directions, at a g of 2 and in a much greater field. It isn't one line's width, and where one nucleus gives most of it, ESR may see separate lines. In, Ga and Zn count as bonded to O within 2.65, 2.35 and 2.5 Å, and to H within 2.45, 2.2 and 2.25, and H to O within 1.3.", "film's_making": "The film is modelled by 6 cubic, periodic and stoichiometric cells of 156 atoms, with no surface and no hydrogen of their own. A learned potential cooled each from a melt, at 10 K/ps from 1,900 to 700 K, at no pressure. 2 more of this film's cells were dropped for beginning to crystallise. r²SCAN relaxed the cells to zero pressure, though a cube keeps a shear stress of about 1 GPa, and aged them: it put a vacancy (neutral, and +2) or a proton at each O, or a hydride beside each metal atom, relaxed, undid that and relaxed again, and kept any form that was over 0.04 eV lower with no O–O or metal–metal bond. A wider search can still find lower ones. A sputtered or ALD film isn't made so, and its structure may differ.", "known_errors": "Such a form is almost never the stable one, and many sites have none. Of about 2,100, 99% lay over the mean of the two neighbouring charges in HSE06, and a neutral H atom by 1.7 to 3.2 eV. In eight small radicals in r²SCAN, each element's largest principal values were on average within 3% of those of PySCF with all electrons. In another, whose spin lies in a p orbital of O, r²SCAN's isotropic part there was 50% too large, and HSE06's 4%. At a Zn with spin in its d shell, the core's term that is left out can exceed the isotropic coupling. In six defects' cells in r²SCAN, four k-points moved the largest isotropic coupling by at most 3%, though in three the gap closed, so a larger cell, which wasn't tried, might not hold the electron so. LAK's and HSE06's values are at r²SCAN's structure, and would differ at their own. No second code has repeated a film.", "lab_check": "Against the largest principal values at ten nuclei, of interstitial Zn in ZnSe, H in CaF₂, muonium in MgO and the radicals ZnH, GaO and InO, HSE06's median miss was 5%, with eight within 30%, which passes our bars of 15% and three quarters. r²SCAN's was 5%, and LAK's 6%. But the only Ga and In among them, in GaO and InO, were 46 and 68% too small in HSE06, 30 and 44% in r²SCAN, and 10 and 12% in LAK. We found no measured coupling of a vacancy, or in a film.", "series": "Hyperfine couplings: oxygen vacancies in amorphous In–Ga–Zn oxide (In:Ga:Zn = 1:1:4)", "cell": {"name": "cell 2, site 98", "atoms_with_no_defect": "In12 Ga12 Zn48 O84", "side_Å": 12.43, "film's_density_g/cm³": 5.7}, "charge": "+1", "metals_about_the_vacant_site_in_the_perfect_film": "InGaZn2", "atoms_within_4_Å_of_the_defect_or_described_below,_by_their_numbers_in_this_cell,_xyz_in_Å": "the vacant site: 0.00 0.00 0.00; Ga 23: 0.99 -1.03 1.05; Zn 53: -1.19 1.07 1.45; In 1: 1.05 0.48 -2.22; Zn 52: -1.67 -1.14 -1.57; O 130: 0.93 0.23 2.50; O 74: 1.14 -2.47 -0.24; O 107: 0.45 2.26 -1.52; O 91: -1.97 0.71 -1.85; O 97: 0.04 -1.32 -2.58; O 89: -2.37 -0.47 2.05; O 80: 2.92 0.18 -1.27; O 140: -2.08 -2.42 -0.14; O 104: -0.05 -2.39 2.15; Zn 31: -1.30 2.80 -0.98; O 105: -2.48 2.07 0.43; O 81: 2.92 -1.09 1.26; Zn 63: 3.28 0.83 0.60; Zn 24: -0.51 -3.45 0.44; O 131: -0.39 2.54 2.47; Zn 41: 1.57 2.13 2.43; O 83: 2.56 2.59 0.88; Ga 16: -3.39 -1.46 0.79; Zn 48: 1.42 -2.64 -2.30; Ga 22: -1.43 -1.65 3.15; Zn 32: -3.62 1.30 -0.98; Ga 19: 1.21 -0.56 4.18", "electrons": "one more than O²⁻, OH⁻, H⁻ and H₂ need", "spin's_spread": {"r²SCAN": 0.054, "LAK": 0.052, "HSE06": 0.045}, "atom_with_the_most_spin_in_its_sphere": {"r²SCAN": "Ga 23", "LAK": "Ga 23", "HSE06": "Ga 23"}, "nuclei,_which_are_any_H_and_the_atoms_with_the_most_spin_or_contact_density": [{"nucleus": "⁶⁹Ga of atom 23", "neighbours": "O at 1.92, 1.94, 1.94 and 2.03 Å; nearest metal Zn at 2.80 Å", "from_the_defect_Å": 1.77, "in_the_perfect_film": "O at 1.84, 1.94, 1.94, 1.98 and 2.01 Å; nearest metal Zn at 2.83 Å", "moved_from_there_Å": 0.06, "spin_in_s,_p_and_d": {"r²SCAN": "0.085 0.076 0.013", "LAK": "0.087 0.075 0.013", "HSE06": "0.089 0.078 0.015"}, "isotropic_coupling_MHz": {"r²SCAN": 1650, "LAK": 1707, "HSE06": 1709}, "principal_values_MHz": {"r²SCAN": [1599, 1602, 1749], "LAK": [1652, 1654, 1816], "HSE06": [1656, 1658, 1812]}}, {"nucleus": "¹⁷O of atom 130", "neighbours_(and_how_many_O_each_metal_has)": "Ga at 1.87 Å (4 O), Ga at 1.92 Å (4 O), Zn at 2.01 Å (4 O)", "from_the_defect_Å": 2.68, "in_the_perfect_film": "Ga at 1.83 Å (4 O), Ga at 1.94 Å (5 O), Zn at 1.96 Å (4 O)", "moved_from_there_Å": 0.18, "spin_in_s,_p_and_d": {"r²SCAN": "0.013 0.062 0.000", "LAK": "0.013 0.067 0.000", "HSE06": "0.014 0.061 0.000"}, "isotropic_coupling_MHz": {"r²SCAN": -122, "LAK": -124, "HSE06": -128}, "principal_values_MHz": {"r²SCAN": [-110, -110, -147], "LAK": [-112, -112, -149], "HSE06": [-115, -116, -154]}}, {"nucleus": "¹⁷O of atom 74", "neighbours_(and_how_many_O_each_metal_has)": "Ga at 1.94 Å (4 O), Zn at 2.00 Å (4 O), Zn at 2.03 Å (4 O), Zn at 2.09 Å (4 O)", "from_the_defect_Å": 2.73, "in_the_perfect_film": "Zn at 1.97 Å (4 O), Ga at 1.98 Å (5 O), Zn at 2.01 Å (4 O), Zn at 2.05 Å (4 O)", "moved_from_there_Å": 0.11, "spin_in_s,_p_and_d": {"r²SCAN": "0.006 0.061 0.000", "LAK": "0.007 0.065 0.000", "HSE06": "0.007 0.061 0.000"}, "isotropic_coupling_MHz": {"r²SCAN": -58.2, "LAK": -59.9, "HSE06": -59.2}, "principal_values_MHz": {"r²SCAN": [-46.1, -46.3, -82.3], "LAK": [-47.7, -47.9, -84.0], "HSE06": [-46.7, -46.9, -83.8]}}, {"nucleus": "⁶⁷Zn of atom 53", "neighbours": "O at 1.93, 1.96 and 2.02 Å; nearest metal Zn at 2.99 Å", "from_the_defect_Å": 2.16, "in_the_perfect_film": "O at 1.93, 1.94, 2.01 and 2.12 Å; nearest metal Zn at 2.85 Å", "moved_from_there_Å": 0.3, "spin_in_s,_p_and_d": {"r²SCAN": "0.020 0.020 0.006", "LAK": "0.019 0.020 0.007", "HSE06": "0.021 0.020 0.005"}, "isotropic_coupling_MHz": {"r²SCAN": 93, "LAK": 85, "HSE06": 94}, "principal_values_MHz": {"r²SCAN": [89, 90, 102], "LAK": [79, 80, 94], "HSE06": [89, 90, 103]}}, {"nucleus": "⁶⁹Ga of atom 19", "neighbours": "O at 1.79, 1.87, 1.87 and 1.90 Å; nearest metal Ga at 3.03 Å", "from_the_defect_Å": 4.38, "in_the_perfect_film": "O at 1.79, 1.83, 1.87 and 1.91 Å; nearest metal Ga at 3.05 Å", "moved_from_there_Å": 0.09, "spin_in_s,_p_and_d": {"r²SCAN": "0.006 0.006 0.002", "LAK": "0.006 0.006 0.002", "HSE06": "0.006 0.006 0.002"}, "isotropic_coupling_MHz": {"r²SCAN": 114, "LAK": 107, "HSE06": 105}, "principal_values_MHz": {"r²SCAN": [109, 109, 124], "LAK": [101, 102, 117], "HSE06": [100, 100, 115]}}, {"nucleus": "¹¹⁵In of atom 1", "neighbours": "O at 2.00, 2.09, 2.10 and 2.11 Å; nearest metal Zn at 3.15 Å", "from_the_defect_Å": 2.5, "in_the_perfect_film": "O at 2.02, 2.12, 2.14, 2.17 and 2.26 Å; nearest metal Zn at 3.02 Å", "moved_from_there_Å": 0.24, "spin_in_s,_p_and_d": {"r²SCAN": "0.002 0.000 0.002", "LAK": "0.000 -0.001 0.002", "HSE06": "0.002 0.001 0.002"}, "isotropic_coupling_MHz": {"r²SCAN": 49.4, "LAK": 16.5, "HSE06": 52.2}, "principal_values_MHz": {"r²SCAN": [45.6, 46.9, 55.7], "LAK": [12.7, 14.0, 22.8], "HSE06": [47.6, 48.9, 60.1]}}], "ESR_pattern's_standard_deviation_mT": {"whole": {"r²SCAN": 66.5, "LAK": 68.5, "HSE06": 68.7}, "without_the_nucleus_that_adds_most": {"r²SCAN": 8.3, "LAK": 5.7, "HSE06": 7.7}}, "run_times": ["r²SCAN single point with spin, and hyperfine couplings, in VASP (155 atoms): 1,159 s on 16 vCPUs (Intel Xeon).", "LAK single point with spin, and hyperfine couplings, in VASP (155 atoms): 2,327 s on 16 vCPUs (AMD EPYC).", "HSE06 single point with spin, and hyperfine couplings, in VASP (155 atoms): 3,703 s on 32 vCPUs (AMD EPYC)."]}